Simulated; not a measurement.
{"formula": "Sr3MnTa2O9", "space_group": "P-3m1", "property": "magnetic ground state among collinear orders", "method": {"name": "r²SCAN+U (U = 1.7 eV on Mn)", "program": "dft", "known_error": "On oxides and halides with a U in our tests, it told rightly whether a magnet has a net moment or is an antiferromagnet in 158 of 184, missed measured ordered moments by 0.3 μB on average, and gave an order to 10 of 11 that really have none. Its competing phases and elements may have used one too. Put on one zero, their energies agreed within 0.13 meV per atom in nine of ten, but about one magnetic run in fifty ended in another state."}, "notes": ["The moments are spins alone, and a site's is that within a sphere whose radius is about 0.4 of its atom's shortest bond.", "The values with spin–orbit coupling rest on a further run, with no atom moved and the spins started along c. All the others leave it out.", "In our tests on oxides of divalent Mn or Ni, the gap in r²SCAN with a U was mostly too narrow, by up to 1.8 eV.", "The nearest spins form triangles, whose three spins can't all be opposed. So a non-collinear order, which this search leaves out, may be lower."], "caution": "Some of these results are doubtful; see the notes after them.", "structure": {"cell": {"a": 5.715, "c": 7.049}, "sites": [["Sr", "1a", 0, 0, 0], ["Sr", "2d", "1/3", "2/3", 0.338], ["Mn", "1b", 0, 0, 0.5], ["Ta", "2d", "1/3", "2/3", 0.8259], ["O", "3e", 0.5, 0, 0], ["O", "6i", 0.1717, 0.8283, 0.6779]], "relaxed_in": "r²SCAN+U (U = 1.7 eV on Mn)", "starting_structure": "a calculated one, made by putting other elements into a structure from the Materials Project or the Crystallography Open Database and relaxing it with the learned potential PET-OMat"}, "values": {"magnetic_order": "antiferromagnetic", "kind_of_order_is_decided_in_this_method": true, "net_moment_μB_per_formula_unit": 0.0, "site_moments_μB": {"Mn": [4.16, -4.16]}, "with_spin_orbit": {"sizes_of_spin_moments_μB": {"Mn": 4.16}}, "without_it_on_the_same_k_points": {"sizes_of_spin_moments_μB": {"Mn": 4.16}}, "list_of_orders": [{"order": "the ground state's order (spins opposed in 2/3 of the Mn–Mn pairs at 5.72 Å and none at 7.05 Å)", "energy_meV_per_magnetic_atom": -5.2}, {"order": "spins opposed in 2/3 of the Mn–Mn pairs at 5.72 Å and all at 7.05 Å", "energy_meV_per_magnetic_atom": -4.5}, {"order": "spins opposed in none of the Mn–Mn pairs at 5.72 Å and all at 7.05 Å", "energy_meV_per_magnetic_atom": -1.0}, {"order": "parallel spins", "energy_meV_per_magnetic_atom": 0}]}, "ground_state": {"method": "r²SCAN+U", "program": "dft", "energy_above_hull_meV_per_atom": 0}, "notes_on_the_results": {"notes": ["By their coarse meshes of k-points, the list's energies can be several meV off.", "Spins are opposed in 2/3 of the Mn–Mn pairs at 5.72 Å and in none at 7.05 Å. The spins form alternating (100) layers, 4.9 Å apart.", "This is the lowest state found from four collinear starts. The list's distances and energies, per Mn, are from rougher runs with fewer k-points, on the structure relaxed from parallel spins. With the full k-points, and relaxed only where that promised a gain, this state lies 4.8 meV per Mn below parallel spins. Relaxing this order promised next to no gain, so its structure is the one to which the parallel start relaxed."]}}